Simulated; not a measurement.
{"title": "Selective deposition: the packing of a layer of Si(nPr)(OMe)₃ [trimethoxy(propyl)silane] on TiN(111), with a full layer of O in the places of the next N, and H on one O in three", "series": [{"series": "Selective deposition: a layer of Si(nPr)(OMe)₃ [trimethoxy(propyl)silane] on each surface", "what_changes": "the surface"}, {"series": "Selective deposition: a layer of each inhibitor on TiN(111), with a full layer of O in the places of the next N, and H on one O in three", "what_changes": "the inhibitor"}], "layer": "a layer of SiC₅H₁₃O₂ from Si(nPr)(OMe)₃, held by Si–O bonds, in place of some of the face's H", "equation": "Si(nPr)(OMe)₃ + H* → SiC₅H₁₃O₂* + CH₄O", "notation": "A star marks what is bound to the surface.", "method": {"slab": "The slab was cut from the bulk crystal, with 7 atomic layers, of which 4 are Ti. The lowest 3 are held at the bulk's places. A held layer of O covers its back. Its pattern was then repeated in a wider cell. For this record DFT relaxed all but the 84 held atoms of the slab's 196 (Ti₈₄N₆₃H₇O₄₂), in a periodic cell of 13.69 by 13.69 Å at 120° (1.62 nm²) that is 30 Å high.", "dft": "Plane-wave PAW DFT, with a cutoff of 540 eV (around which the plane waves fade out), a 2×2 mesh of k-points shifted from Γ by 0.5 and 0.5 of a step, Gaussian smearing of 0.2 eV and a dipole correction. Each gas is one molecule in a box, at the same cutoff. Structures were converged on r²SCAN+rVV10's own forces, nearly always to 0.04 eV/Å, and to 0.1 unless a doubt says otherwise, by our optimiser, in which a learned potential only chooses the next point. Each energy is then a single point with a search for lower electronic states, magnetic ones included. The values in optB88-vdW, rev-vdW-DF2 and RPBE are such single points on r²SCAN+rVV10's structures, and not those methods' own minima or saddles. RPBE has no dispersion term, so can put a state that dispersion binds, as it does a large adsorbed molecule, far too high.", "form": "Its form is the product of a first reaction on the clean face: exchange of its OMe with the face's O–H.", "search": "Molecules were added one at a time, from 333 starts in all, which the potential PET-MAD (PET-MAD-S 1.6, learned from r²SCAN without spin), with D3(BJ) added, relaxed and ranked. In that search each took the lowest site that was left, and the earlier ones kept theirs, though DFT may have preferred other sites at each coverage. The best were also annealed from 450 K with a second learned potential. At each listed coverage DFT took a few steps from the best few of each search, and relaxed the lowest. A lower packing may exist."}, "known_errors": ["This method's transition states missed our check against measurements: r²SCAN+rVV10 put 18 of 19, mostly of small molecules on silicon and metals, lower against the gas than experiments do, and was off by 0.38 eV on average (76% of their mean size, or 3.7 decades in a rate at 250 °C), and rev-vdW-DF2 by 0.30 eV (59%). A second check judged r²SCAN+rVV10's mean errors by pass marks that we fixed beforehand. Its measurements are mostly of small molecules, and its desorptions mostly of weakly bound ones, near 200 K. The 55 free-energy barriers to desorption from metals were 22% off, mostly too high, which passes, but is no better than guessing one value for all (rev-vdW-DF2 was 30% off, mostly too low, and misses). Without Au and Ag r²SCAN+rVV10's error is 32%, which would miss. The 31 on bare oxides and graphite were 18% off, which passes (rev-vdW-DF2 was 29% off, and misses). The 20 prefactors of desorption were 1.5 decades off, mostly too high, which only just passes, but is no better than guessing one value for all. The 16 free-energy barriers to a first reaction on metals were 26% off, mostly too low, which misses (rev-vdW-DF2 was 26% off, mostly too low, and misses). The 14 free-energy barriers to a layer's decomposition on metals were 51% off, mostly too high, which misses, and is no better than guessing one value for all (rev-vdW-DF2 was 50% off, and misses). The worst was four times too high, in a perfect layer that left its fragments no free site, and 3 more layers gave no value. The 10 chances that a precursor reacts at a collision were 4.2 decades off, too high in 8, which misses, and is no better than guessing one value for all (rev-vdW-DF2 was 4.0 decades off, too high in 8, and misses). About half of those references are our estimates from the dose that saturates a face, whereas the calculation is for its best site. The 12 chances that H₂ or CH₄ reacts at a collision with a metal were 1.6 decades off, too high in 12, which passes (rev-vdW-DF2 was 1.0 decades off, too high in 10, and passes). The 43 full layers' densities were 27% off, which misses. On metals the outcome was right for 42 of 43 molecules that react on heating, and 18 of 27 that leave whole, which misses. Another 5 of its slowest cases hadn't ended. No rate was checked for a precursor of Mo, Ru or Hf, on a native oxide, or for any precursor on a layer.", "Of 30 random early layers that were searched again, twice as hard and from another seed, 28 (nine on conductors) were compared in r²SCAN+rVV10, as the other two had since been given another form. The full layer's count changed in 10 (36%), by one molecule in seven and by two in three, so its density is rough. At the same coverage the mean energy of adding moved by 0.05 eV on average (4% of its mean size), either way. The first molecule's moved by over 0.1 eV in five, and by 0.69 eV (32%) at most.", "The full, ordered layer is an idealised ending.", "Every molecule takes one form, that of the first on the clean face, and counts only if it lies about as close to the face as that. Later reactions, such as further bonds to the face or cross-links, are left out, as are the barriers to adding each molecule. The cell holds a whole number of molecules, so the density comes in steps of 0.62 per nm². A real layer has disorder and gaps that so small a cell can't show.", "Energies are electronic ones, extrapolated to no smearing, with no zero-point, thermal or entropy terms and no spin–orbit coupling. They hold for this slab and coverage, and the slab's size wasn't varied for this case.", "These are calculated steps on ideal slabs, and no forecast of whether or where a film grows, even where the methods agree. A rule that we built on such steps called 22 of 50 published cases of selective deposition rightly (44%), where always saying “no selectivity” gets 25.", "Our oxidised TiN ends in a closed, ordered layer, in which each O is bonded to three Ti, with no terminal OH or open Ti. In r²SCAN+rVV10 at 250 °C, eight inhibitors reacted 3 to 26 decades more slowly on it than on our amorphous TiO₂, so a real, disordered oxide on TiN may be far more reactive."], "coverages": {"about": "An energy of adding is the equation's, for each molecule that was added since the row before, and is negative where that is favourable. Heights are those of each molecule's top atom above the clean face's four highest heavy atoms. The hidden share and the widest opening (a circle's diameter) are of the molecules' van der Waals spheres, seen from straight above. The spacing is the mean distance to the nearest molecule's foot. Charges are Bader's, for each molecule's largest fragment. All but the energies are r²SCAN+rVV10's.", "in_order": [{"molecules": 0, "per_nm2": 0.0, "protons_on_the_face": {"O–H": 7}, "dipole_e_Å": 2.15, "work_function_eV": 3.52}, {"molecules": 1, "per_nm2": 0.6, "energy_of_adding_eV": {"r²SCAN+rVV10": -0.8, "rev-vdW-DF2": -0.71, "optB88-vdW": -0.93, "RPBE": 0.45}, "bonds_to_the_face": {"Si–O": {"for_each_molecule": 1.0, "mean_Å": 1.66}}, "hydrogen_bonds": {"the face's O–H to its O": {"for_each_molecule": 2.0, "mean_Å": 1.74}}, "heights_Å": [3.9], "spacing_Å": 13.7, "hidden_share": 0.3, "widest_opening_Å": 7.6, "charge_e": 0.9, "protons_on_the_face": {"O–H": 6}, "dipole_e_Å": 2.37, "work_function_eV": 3.28}, {"molecules": 2, "per_nm2": 1.2, "bonds_to_the_face": {"Si–O": {"for_each_molecule": 1.0, "mean_Å": 1.65}}, "hydrogen_bonds": {"the face's O–H to its O": {"for_each_molecule": 2.0, "mean_Å": 1.76}}, "heights_Å": [4.2, 4.3], "spacing_Å": 7.9, "hidden_share": 0.58, "widest_opening_Å": 6.4, "charge_e": 0.88, "protons_on_the_face": {"O–H": 5}, "dipole_e_Å": 2.63, "work_function_eV": 2.99}, {"molecules": 3, "per_nm2": 1.8, "is": "the full layer", "bonds_to_the_face": {"Si–O": {"for_each_molecule": 1.0, "mean_Å": 1.66}}, "hydrogen_bonds": {"the face's O–H to its O": {"for_each_molecule": 1.3, "mean_Å": 1.71}}, "heights_Å": [4.2, 4.2, 6.1], "spacing_Å": 5.6, "hidden_share": 0.82, "widest_opening_Å": 3.6, "charge_e": 0.88, "protons_on_the_face": {"O–H": 4}, "dipole_e_Å": 2.58, "work_function_eV": 3.04}, {"molecules": 4, "per_nm2": 2.5, "is": "one more than the full layer", "bonds_to_the_face": {"Si–O": {"for_each_molecule": 1.0, "mean_Å": 1.67}}, "hydrogen_bonds": {"the face's O–H to its O": {"for_each_molecule": 0.8, "mean_Å": 1.79}}, "heights_Å": [5.8, 5.8, 5.9, 5.9], "spacing_Å": 5.4, "hidden_share": 0.95, "widest_opening_Å": 1.6, "charge_e": 0.86, "protons_on_the_face": {"O–H": 3}, "dipole_e_Å": 2.47, "work_function_eV": 3.17}]}, "full_layer": {"criterion": "By our own criterion the layer is full once further molecules would each gain over 0.5 eV less than the first, on average. That is the least limit that we use.", "molecules": 3, "per_nm2": 1.8, "count_by_each_method_among_the_listed_coverages": {"r²SCAN+rVV10": 3, "rev-vdW-DF2": 3, "optB88-vdW": 3, "RPBE": 3}}, "values": [{"quantity": "the energy of adding the first molecule", "eV": {"r²SCAN+rVV10": -0.8, "rev-vdW-DF2": -0.71, "optB88-vdW": -0.93, "RPBE": 0.45}, "agreement": "The slab's 3 methods with dispersion agree on the sign, and span 0.22 eV, or 28% of r²SCAN+rVV10's value. RPBE, without dispersion, has the opposite sign to r²SCAN+rVV10."}, {"quantity": "the mean energy of adding a molecule, up to the full layer", "eV": {"r²SCAN+rVV10": -0.84, "rev-vdW-DF2": -0.74, "optB88-vdW": -1.0, "RPBE": 0.57}, "agreement": "The slab's 3 methods with dispersion agree on the sign, and span 0.26 eV, or 31% of r²SCAN+rVV10's value. RPBE, without dispersion, has the opposite sign to r²SCAN+rVV10."}], "notes": ["On a 3×3 mesh of k-points, r²SCAN+rVV10 moves the first molecule's energy by +0.02 eV (2%).", "On a 3×3 mesh of k-points, r²SCAN+rVV10 moves the full layer's mean energy by +0.01 eV (1%)."], "structure": {"about": "The full layer as r²SCAN+rVV10 relaxed it, in Å, without the hydrogens on carbon. The vacuum lies along +z.", "cell_in_the_plane": [[13.69, 0.0], [-6.84, 11.85]], "molecules": ["Si 9.69 3.43 17.17; C 13.52 2.62 18.77; C 12.11 2.30 18.30; C 11.35 3.59 17.95; C 8.57 1.72 18.93; O 8.87 2.05 17.57; C 7.45 4.80 18.05; O 8.83 4.71 17.72", "Si 8.05 9.03 17.15; C 5.49 8.98 20.44; C 6.70 8.67 19.56; C 6.47 8.98 18.08; C 8.36 11.54 18.18; O 8.94 10.35 17.61; C 10.24 7.63 18.12; O 8.94 7.71 17.54", "Si 2.82 7.36 17.18; C 3.76 3.46 18.49; C 2.90 4.68 18.19; C 3.74 5.95 17.95; C 0.67 7.29 18.83; O 1.19 7.32 17.50; C 2.91 10.02 18.03; O 3.41 8.71 17.86"], "atoms_of_the_face_that_they_are_bonded_to": "O 7.86 9.04 15.50; O 2.90 7.35 15.52; O 9.76 3.38 15.51"}, "run_times": ["search for a layer's packing with the learned potential PET-MAD and D3(BJ), 5 runs (217 to 301 atoms): 511 to 1,433 s each on 32 vCPUs (AMD EPYC).", "r²SCAN+rVV10 relaxation, with the learned potential PET-MAD choosing the steps, 3 runs (196 to 236 atoms): 126 to 656 s each on 16 vCPUs (AMD EPYC, Intel Xeon).", "r²SCAN+rVV10 single point, with a search for lower electronic states, 4 runs (196 to 236 atoms): 1,539 to 2,746 s each on 16 vCPUs (AMD EPYC, Intel Xeon).", "anneals by molecular dynamics, and relaxations with a learned potential, and not DFT, 4 runs (216 to 276 atoms): 77 to 95 s each on one shared H100.", "r²SCAN+rVV10 start of a relaxation, with the learned potential PET-MAD choosing the steps, 10 runs (216 to 236 atoms): 383 to 680 s each on 16 vCPUs (AMD EPYC, Intel Xeon).", "a run of the DFT code that needed more memory, 4 runs (216 atoms): 1,037 to 1,842 s each on 16 vCPUs (AMD EPYC, Intel Xeon).", "r²SCAN+rVV10 single point, with a search for lower electronic states, 5 runs (196 to 276 atoms): 1,388 to 2,388 s each on 32 vCPUs (AMD EPYC, Intel Xeon).", "r²SCAN+rVV10 start of a relaxation, with the learned potential PET-MAD choosing the steps, 10 runs (256 to 276 atoms): 148 to 555 s each on 32 vCPUs (AMD EPYC, Intel Xeon).", "r²SCAN+rVV10 relaxation of a molecule in the DFT code, with the learned potential PET-MAD choosing the steps, 2 runs (6 to 26 atoms): 35 to 137 s each on 8 vCPUs (Intel Xeon).", "r²SCAN+rVV10 single point of a molecule in the DFT code, with a search for lower electronic states, 2 runs (6 to 26 atoms): 42 to 79 s each on 8 vCPUs (AMD EPYC, Intel Xeon).", "search for a layer's weakest molecule with the learned potential PET-MAD and D3(BJ) (259 atoms): 92 s on 16 vCPUs (Intel Xeon).", "rev-vdW-DF2 single point, with a search for lower electronic states, 2 runs (196 to 236 atoms): 1,109 to 2,124 s each on 16 vCPUs (AMD EPYC, Intel Xeon).", "optB88-vdW single point, with a search for lower electronic states, 2 runs (196 to 236 atoms): 970 to 1,184 s each on 16 vCPUs (AMD EPYC).", "RPBE single point, with a search for lower electronic states, 2 runs (196 to 236 atoms): 1,088 to 1,450 s each on 16 vCPUs (AMD EPYC).", "rev-vdW-DF2 single point, with a search for lower electronic states, 3 runs (216 to 276 atoms): 500 to 1,256 s each on 32 vCPUs (AMD EPYC, Intel Xeon).", "optB88-vdW single point, with a search for lower electronic states, 3 runs (216 to 276 atoms): 473 to 1,022 s each on 32 vCPUs (Intel Xeon).", "RPBE single point, with a search for lower electronic states, 3 runs (216 to 276 atoms): 555 to 1,609 s each on 32 vCPUs (AMD EPYC, Intel Xeon).", "rev-vdW-DF2 single point of a molecule in the DFT code, with a search for lower electronic states, 2 runs (6 to 26 atoms): 27 to 47 s each on 8 vCPUs (AMD EPYC, Intel Xeon).", "optB88-vdW single point of a molecule in the DFT code, with a search for lower electronic states, 2 runs (6 to 26 atoms): 26 to 48 s each on 8 vCPUs (Intel Xeon).", "RPBE single point of a molecule in the DFT code, with a search for lower electronic states, 2 runs (6 to 26 atoms): 14 to 44 s each on 8 vCPUs (AMD EPYC, Intel Xeon).", "a run of the DFT code that needed more memory (216 atoms): 3,808 s on 32 vCPUs (Intel Xeon).", "r²SCAN+rVV10 single point, with a search for lower electronic states (216 atoms): 1,797 s on 60 vCPUs (AMD EPYC)."]}